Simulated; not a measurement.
{"material": "amorphous SiO₂/largely crystalline HfO₂ with an oxide layer of 75% Ac and 25% Y", "family": "dipole layers between amorphous silica and largely crystalline hafnia", "design": {"dopant": "Y", "codopant": "Ac", "share": 75}, "added_cations_1e14_per_cm2": {"Ac": 5.44, "Y": 1.81}, "method": "Learned potentials made this structure. NEP89 quenched the two films, and PET-MAD relaxed them, and then, with every mass set to 25 u, melted the middle of the stack at 5000 K, held it at 3200 K for 4.5 ps, cooled it to 1400 K in 9 ps and then to 100 K, and relaxed it. r²SCAN at 500 eV (PAW, Γ point, dipole correction) then relaxed it for up to 12 steps, towards 0.12 eV/Å. Atoms tagged 0 stayed where the potentials put them, and those tagged 2 moved as one body. The undoped stacks' and crystalline oxides' values were calculated beforehand in the DFT code, with the same PAW files. A threshold shift is the vacuum step of a blank, which is the same stack with a layer of HfO₂, less this stack's.", "check_against_measurements": "This method missed its check: for six elements, differences between mean shifts were 0.32 V off, where 0.25 was allowed and predicting no change gives 0.44. That supports a large change's direction, and not its size. The other quantities are unchecked. No measured shift was compared for Ac. Measured with Y alone, in other stacks: −0.14 V for 0.1 nm of its oxide, and −0.22 V for 0.7 nm (Zheng et al., IEEE Transactions on Electron Devices, 2022).", "limits": "There is no silicon channel, gate metal or fixed charge, and the layer was put at the interface by hand. The potentials have no explicit long-range electrostatics. PET-MAD's energies favour large dipoles more than r²SCAN's do, so it probably exaggerates differences between layers. The slab's free faces can set its gap. The melt's height is fixed by an assumed volume for each oxide, which the added thickness mostly repeats.", "note": "This is one small glass. Its step scatters from glass to glass by 0.6 to 1.2 V, depending on the layer, so only the mean of many is a prediction. A state's shares are as the DFT code divides it among the atoms, and another division would give other shares.", "zero_of_the_shifts": "The blank only adds HfO₂ to HfO₂, which should shift nothing, yet its vacuum step lies 0.26 ± 0.05 V from that of the stack with no layer, for an unknown cause. So the zero of these shifts is unsure by about that much, and those from the blank were mostly more negative than the measured ones.", "threshold_shift_of_all_cells_V": {"mean": -0.555, "standard_error": 0.07, "cells": 128, "mean_from_the_stack_with_no_layer": -0.291}, "r2SCAN": {"vacuum_step_hafnia_less_silica_eV": -0.686, "slab_gap_eV": 4.018, "highest_filled_state_shares": {"O": 0.93, "Si": 0.04, "Hf": 0.0, "Ac": 0.03, "Y": 0.0}, "lowest_empty_state_shares": {"O": 0.38, "Si": 0.0, "Hf": 0.6, "Ac": 0.0, "Y": 0.01}, "threshold_shift_V": -0.958, "largest_force_left_eV_per_angstrom": 0.06, "dopants": {"Ac": {"effective_coordination_number": 5.53, "oxygen_bond_angstrom": 2.526, "share_of_its_oxygens_on_Si": 0.7, "share_of_its_oxygens_on_Hf": 0.3}, "Y": {"effective_coordination_number": 6.14, "oxygen_bond_angstrom": 2.303, "share_of_its_oxygens_on_Si": 0.27, "share_of_its_oxygens_on_Hf": 0.64}}, "Si_O_Si_bridges": 40, "oxygens_on_one_Si": 16, "O_O_bonds": 0}, "structure_from_the_learned_potentials": {"cell_angstrom": [10.5, 10.5, 29.0], "elements": "O Si Si O O Si Si O O Si O O Si O O O O O Si O O O O O O O O O Si O O Si O O O Si Si O O O Si O O O Si O O Si O O Si Si Si O Si O O O O Si O O Si Si Si O Si Si O O O O O O Hf O Hf Hf O O O O Hf Hf O Hf O O O O O O Hf Hf O O Hf Hf O O Hf O O Hf Hf O O O O Hf Hf O O Hf O O Hf O O O O O Hf O O Hf O Hf O Hf O O O O Hf O O O Hf O O O O Hf O Ac O O O Y O O O Y O O O O Ac Ac O Ac Ac Ac", "tags": "01110100000101101000111101010101000000001111011110100011100101011101100111221122212122111222121122112212222111121121112212121211122222121122112111111111111111111111", "positions_angstrom": [[0.079, 10.281, 7.368], [6.24, 3.364, 12.987], [8.705, 3.747, 11.124], [1.177, 3.962, 9.565], [1.404, 2.57, 7.164], [6.952, 2.864, 8.865], [5.028, 10.358, 6.732], [2.867, 2.865, 5.054], [10.083, 4.404, 7.388], [9.795, 4.608, 5.776], [2.537, 8.238, 8.136], [7.054, 1.302, 9.387], [1.362, 2.436, 5.543], [9.817, 8.414, 14.575], [5.031, 0.947, 10.779], [9.0, 10.304, 5.209], [8.558, 9.313, 9.051], [5.268, 10.115, 8.311], [1.043, 3.939, 7.964], [8.203, 4.44, 5.425], [0.623, 9.042, 9.684], [1.631, 8.663, 13.014], [10.08, 1.012, 9.532], [8.374, 6.733, 16.011], [4.459, 1.349, 6.429], [4.168, 1.547, 15.251], [0.972, 0.906, 5.152], [3.028, 9.669, 10.939], [0.024, 10.211, 5.73], [2.259, 5.184, 11.828], [4.045, 9.175, 6.199], [4.574, 2.54, 10.665], [6.815, 3.069, 7.208], [0.403, 8.743, 5.209], [2.076, 5.134, 7.569], [9.358, 0.05, 8.42], [3.682, 5.298, 7.791], [0.218, 3.483, 5.016], [10.279, 6.094, 5.326], [7.656, 1.917, 5.089], [2.132, 9.946, 12.214], [6.089, 4.262, 14.333], [8.473, 7.638, 11.222], [3.093, 2.424, 10.153], [0.621, 7.326, 5.949], [3.607, 5.345, 9.436], [6.838, 2.004, 13.677], [5.978, 0.151, 9.738], [6.548, 9.416, 10.598], [2.228, 7.192, 5.739], [8.652, 8.338, 15.655], [4.264, 2.882, 5.9], [7.805, 0.562, 5.954], [8.265, 0.832, 7.499], [9.915, 0.902, 11.198], [5.564, 3.304, 9.6], [8.23, 3.595, 9.533], [6.435, 10.212, 5.95], [4.238, 3.925, 7.157], [2.724, 1.267, 14.563], [4.31, 6.599, 7.038], [1.278, 6.553, 9.893], [3.308, 7.849, 6.748], [2.144, 5.169, 10.243], [1.091, 7.786, 8.855], [8.859, 10.231, 11.533], [7.058, 3.302, 5.637], [8.153, 9.038, 10.629], [3.072, 0.325, 13.272], [5.545, 3.432, 5.02], [0.199, 7.421, 7.534], [9.372, 2.327, 11.649], [6.403, 7.086, 19.055], [1.484, 7.254, 19.722], [4.151, 3.763, 22.458], [0.269, 3.766, 23.933], [5.758, 8.89, 19.825], [10.373, 8.418, 18.711], [5.567, 5.518, 21.976], [3.037, 5.513, 22.17], [2.711, 0.262, 23.981], [4.214, 7.386, 20.429], [6.815, 2.012, 23.559], [8.333, 3.618, 18.756], [8.288, 5.513, 22.171], [6.816, 9.011, 23.559], [1.916, 1.82, 18.073], [4.228, 3.732, 20.312], [1.566, 3.842, 19.661], [7.96, 7.261, 23.983], [5.52, 3.766, 23.931], [5.564, 2.016, 21.973], [7.541, 3.112, 15.489], [1.566, 9.01, 23.56], [6.708, 4.096, 19.85], [3.665, 6.677, 15.29], [1.566, 5.512, 23.561], [4.152, 7.263, 22.46], [7.218, 4.068, 17.127], [7.156, 8.852, 15.27], [1.566, 2.012, 23.559], [0.27, 0.266, 23.932], [7.705, 1.27, 16.226], [9.403, 3.763, 22.459], [9.402, 7.264, 22.459], [0.269, 7.267, 23.935], [0.315, 2.017, 21.975], [1.981, 0.225, 20.296], [9.85, 10.427, 19.459], [5.349, 5.575, 19.824], [0.309, 5.477, 19.874], [3.038, 9.012, 22.171], [7.413, 1.776, 19.182], [3.054, 3.706, 18.309], [7.961, 0.262, 23.982], [9.522, 7.161, 20.113], [8.364, 0.437, 17.964], [4.503, 2.208, 18.163], [2.71, 7.26, 23.983], [3.037, 2.014, 22.17], [9.545, 3.842, 20.397], [8.288, 9.013, 22.171], [2.657, 8.854, 19.843], [2.712, 3.762, 23.984], [1.838, 2.566, 14.274], [9.401, 0.264, 22.458], [4.782, 0.261, 20.321], [5.56, 2.156, 19.869], [9.753, 2.112, 18.085], [4.151, 0.264, 22.458], [5.519, 0.267, 23.932], [0.317, 5.517, 21.976], [8.288, 2.014, 22.169], [5.519, 7.266, 23.934], [10.046, 5.641, 16.187], [0.316, 9.016, 21.975], [9.815, 4.952, 18.124], [6.92, 9.755, 18.558], [6.816, 5.512, 23.56], [5.566, 9.016, 21.976], [1.658, 9.308, 18.103], [4.221, 8.972, 18.491], [7.962, 3.762, 23.983], [0.749, 1.621, 19.717], [9.15, 9.15, 17.07], [1.819, 8.304, 15.492], [1.831, 0.454, 15.684], [0.913, 0.515, 11.724], [7.293, 3.925, 11.924], [3.54, 0.339, 17.328], [1.941, 4.135, 16.659], [4.275, 5.345, 18.149], [9.447, 3.714, 15.459], [0.659, 2.419, 16.291], [0.388, 7.151, 17.198], [4.362, 9.38, 15.804], [4.802, 3.147, 12.2], [0.794, 5.969, 14.623], [10.42, 6.928, 12.334], [5.712, 10.405, 14.13], [9.669, 4.923, 11.476], [5.486, 7.289, 16.606], [2.22, 0.412, 9.203], [2.946, 4.769, 14.15]]}, "structure_after_r2SCAN": {"cell_angstrom": [10.5, 10.5, 29.0], "elements": "O Si Si O O Si Si O O Si O O Si O O O O O Si O O O O O O O O O Si O O Si O O O Si Si O O O Si O O O Si O O Si O O Si Si Si O Si O O O O Si O O Si Si Si O Si Si O O O O O O Hf O Hf Hf O O O O Hf Hf O Hf O O O O O O Hf Hf O O Hf Hf O O Hf O O Hf Hf O O O O Hf Hf O O Hf O O Hf O O O O O Hf O O Hf O Hf O Hf O O O O Hf O O O Hf O O O O Hf O Ac O O O Y O O O Y O O O O Ac Ac O Ac Ac Ac", "tags": "01110100000101101000111101010101000000001111011110100011100101011101100111221122212122111222121122112212222111121121112212121211122222121122112111111111111111111111", "positions_angstrom": [[0.079, 10.281, 7.368], [6.13, 3.332, 12.874], [8.681, 3.679, 11.116], [1.103, 4.008, 9.555], [1.404, 2.57, 7.164], [6.956, 2.87, 8.854], [5.028, 10.358, 6.732], [2.867, 2.865, 5.054], [10.083, 4.404, 7.388], [9.795, 4.608, 5.776], [2.537, 8.238, 8.136], [7.025, 1.318, 9.395], [1.362, 2.436, 5.543], [9.7, 8.27, 14.494], [4.869, 0.997, 10.625], [9.0, 10.304, 5.209], [8.506, 9.331, 9.025], [5.268, 10.115, 8.311], [1.043, 3.939, 7.964], [8.203, 4.44, 5.425], [0.565, 9.056, 9.654], [1.549, 8.597, 12.97], [10.063, 1.021, 9.524], [8.328, 6.384, 15.789], [4.459, 1.349, 6.429], [3.981, 1.42, 15.272], [0.972, 0.906, 5.152], [2.996, 9.56, 10.89], [0.024, 10.211, 5.73], [2.22, 5.167, 11.787], [4.045, 9.175, 6.199], [4.502, 2.616, 10.535], [6.815, 3.069, 7.208], [0.403, 8.743, 5.209], [2.076, 5.134, 7.569], [9.358, 0.05, 8.42], [3.682, 5.298, 7.791], [0.218, 3.483, 5.016], [10.279, 6.094, 5.326], [7.656, 1.917, 5.089], [2.104, 9.844, 12.164], [5.964, 4.192, 14.242], [8.317, 7.6, 11.159], [3.034, 2.554, 9.994], [0.621, 7.326, 5.949], [3.593, 5.358, 9.428], [6.63, 1.916, 13.514], [5.932, 0.188, 9.731], [6.511, 9.496, 10.632], [2.228, 7.192, 5.739], [8.507, 8.0, 15.51], [4.264, 2.882, 5.9], [7.805, 0.562, 5.954], [8.265, 0.832, 7.499], [9.919, 0.857, 11.182], [5.562, 3.353, 9.53], [8.252, 3.559, 9.512], [6.435, 10.212, 5.95], [4.238, 3.925, 7.157], [2.6, 1.067, 14.514], [4.31, 6.599, 7.038], [1.265, 6.572, 9.874], [3.308, 7.849, 6.748], [2.111, 5.181, 10.211], [1.081, 7.806, 8.851], [8.898, 10.155, 11.506], [7.058, 3.302, 5.637], [8.099, 9.03, 10.596], [3.064, 0.218, 13.202], [5.545, 3.432, 5.02], [0.199, 7.421, 7.534], [9.324, 2.254, 11.663], [6.085, 6.761, 18.924], [1.14, 6.969, 19.648], [3.79, 3.445, 22.297], [-0.092, 3.448, 23.772], [5.414, 8.567, 19.644], [10.049, 8.123, 18.604], [5.205, 5.2, 21.814], [2.675, 5.195, 22.009], [2.35, -0.056, 23.82], [3.879, 7.056, 20.275], [6.453, 1.694, 23.398], [7.998, 3.302, 18.609], [7.927, 5.195, 22.009], [6.454, 8.694, 23.398], [1.599, 1.526, 17.949], [3.862, 3.427, 20.167], [1.224, 3.569, 19.552], [7.599, 6.943, 23.821], [5.158, 3.448, 23.769], [5.202, 1.698, 21.812], [7.288, 2.894, 15.364], [1.204, 8.692, 23.399], [6.352, 3.766, 19.703], [3.496, 6.408, 15.178], [1.204, 5.194, 23.4], [3.791, 6.945, 22.298], [6.877, 3.788, 17.008], [7.009, 8.48, 15.097], [1.204, 1.694, 23.397], [-0.092, -0.052, 23.771], [7.34, 0.974, 16.04], [9.041, 3.445, 22.297], [9.04, 6.946, 22.298], [-0.092, 6.949, 23.774], [-0.047, 1.699, 21.814], [1.607, -0.076, 20.198], [9.465, 10.139, 19.347], [4.993, 5.264, 19.653], [-0.05, 5.182, 19.714], [2.676, 8.694, 22.009], [7.06, 1.446, 19.009], [2.679, 3.414, 18.197], [7.6, -0.056, 23.82], [9.163, 6.864, 19.988], [8.006, 0.116, 17.784], [4.18, 1.955, 18.039], [2.349, 6.942, 23.822], [2.676, 1.697, 22.008], [9.196, 3.514, 20.252], [7.926, 8.696, 22.009], [2.324, 8.556, 19.696], [2.35, 3.444, 23.823], [1.641, 2.319, 14.224], [9.04, -0.054, 22.296], [4.418, -0.052, 20.147], [5.228, 1.869, 19.716], [9.41, 1.785, 17.91], [3.789, -0.054, 22.296], [5.158, -0.051, 23.77], [-0.045, 5.199, 21.815], [7.926, 1.696, 22.008], [5.157, 6.948, 23.773], [10.016, 5.268, 16.083], [-0.046, 8.698, 21.813], [9.435, 4.662, 18.024], [6.522, 9.444, 18.321], [6.455, 5.194, 23.399], [5.205, 8.698, 21.814], [1.318, 9.048, 18.005], [3.878, 8.629, 18.354], [7.6, 3.444, 23.822], [0.383, 1.291, 19.564], [8.86, 8.822, 16.973], [1.672, 8.035, 15.439], [1.693, 0.176, 15.562], [0.929, 0.484, 11.684], [7.241, 3.872, 11.865], [3.328, 0.056, 17.234], [1.406, 3.915, 16.624], [3.916, 5.02, 18.002], [9.202, 3.401, 15.362], [0.36, 2.046, 16.131], [0.152, 6.83, 17.156], [4.212, 9.149, 15.738], [4.698, 3.21, 12.066], [0.669, 5.762, 14.518], [10.302, 6.9, 12.285], [5.641, 10.247, 14.18], [9.653, 4.842, 11.464], [5.382, 6.95, 16.395], [2.236, 0.417, 9.222], [2.801, 4.511, 14.012]]}, "run_times": ["melt and quench of 2 cells with the learned potential PET-MAD, 64 runs (164 atoms): 2,298 to 8,428 s each on 4 vCPUs (AMD EPYC, Intel Xeon).", "r²SCAN relaxation, 128 runs (164 atoms): 363 to 3,059 s each on 16 vCPUs (AMD EPYC, Intel Xeon).", "HSE06 single point, 4 runs (164 atoms): 1,008 to 1,417 s each on 16 vCPUs (AMD EPYC, Intel Xeon)."]}